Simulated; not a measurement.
{"material": "amorphous SiO₂/largely crystalline HfO₂ with an oxide layer of 50% Pm and 50% Zr, at 3.6×10¹⁴ cations/cm²", "family": "thinner and thicker dipole layers between amorphous silica and largely crystalline hafnia", "design": {"dopant": "Pm", "codopant": "Zr", "share": 50, "cations": 4}, "added_cations_1e14_per_cm2": {"Pm": 1.81, "Zr": 1.81}, "method": "Learned potentials made this structure. NEP89 quenched the two films, and PET-MAD relaxed them, and then, with every mass set to 25 u, melted the middle of the stack at 5000 K, held it at 3200 K for 4.5 ps, cooled it to 1400 K in 9 ps and then to 100 K, and relaxed it. r²SCAN in our DFT code at 500 eV (PAW, Γ point, dipole correction) then relaxed it for up to 12 steps, towards 0.12 eV/Å. Atoms tagged 0 stayed where the potentials put them, and those tagged 2 moved as one body. The undoped stacks' and crystalline oxides' values were calculated beforehand in our DFT code, with the same PAW files. A threshold shift is the vacuum step of a blank, which is the same stack with a layer of HfO₂, less this stack's. The learned potential is poor for open 4f shells, so it melted La in place of Pm, and only the DFT relaxation tells the two apart. There Pm is trivalent, with its 4f electrons held in the core, so their levels are left out of the gap. The blank's layer has as many cations as this one. What HSE06 adds to the blank is taken from a blank with eight. No cell was tested for whether bonds still join the silica to the hafnia.", "check_against_measurements": "At this dose the method failed its check. With La, Al and Y, mean shifts from the blank were 0.165 V off, where predicting no shift gives 0.166, though the three came out in the measured order. From the stack with no layer, which wasn't the check's zero, they were 0.05 V off. The measured values were interpolated or scaled from other doses, and the other elements and quantities are unchecked at this one. No measured shift was compared for Pm. No measured shift was compared for Zr.", "limits": "There is no silicon channel, gate metal or fixed charge, and the layer was put at the interface by hand. The potentials have no explicit long-range electrostatics. PET-MAD's energies favour large dipoles more than r²SCAN's do, so it probably exaggerates differences between layers. The slab's free faces can set its gap. The melt's height is fixed by an assumed volume for each oxide, which the added thickness mostly repeats.", "note": "This is one small glass. Its step scatters from glass to glass by 0.6 to 1.2 V, depending on the layer, so only the mean of many is a prediction. A state's shares are as our DFT code divides it among the atoms, and another division would give other shares.", "caution": "Some of these results are doubtful; see the notes after them.", "zero_of_the_shifts": "The blank only adds HfO₂ to HfO₂, which should shift nothing, yet its vacuum step lies 0.21 ± 0.05 V from that of the stack with no layer, for an unknown cause. So the zero of these shifts is unsure by about that much, and those from the blank were mostly more negative than the measured ones.", "threshold_shift_of_all_cells_V": {"mean": -0.258, "standard_error": 0.069, "cells": 127, "mean_from_the_stack_with_no_layer": -0.045}, "r2SCAN": {"vacuum_step_hafnia_less_silica_eV": -1.142, "slab_gap_eV": 4.443, "highest_filled_state_shares": {"O": 0.95, "Si": 0.0, "Hf": 0.05, "Zr": 0.0, "Pm": 0.0}, "lowest_empty_state_shares": {"O": 0.41, "Si": 0.01, "Hf": 0.45, "Zr": 0.02, "Pm": 0.11}, "threshold_shift_V": -0.261, "largest_force_left_eV_per_angstrom": 0.095, "dopants": {"Pm": {"effective_coordination_number": 4.85, "oxygen_bond_angstrom": 2.323, "share_of_its_oxygens_on_Si": 0.5, "share_of_its_oxygens_on_Hf": 0.5}, "Zr": {"effective_coordination_number": 6.32, "oxygen_bond_angstrom": 2.125, "share_of_its_oxygens_on_Si": 0.31, "share_of_its_oxygens_on_Hf": 0.69}}, "Si_O_Si_bridges": 45, "oxygens_on_one_Si": 6, "O_O_bonds": 0}, "structure_from_the_learned_potentials": {"cell_angstrom": [10.5, 10.5, 28.0], "elements": "O O O Si O Si Si Si Si O O O Si O O Si O O Si O Si O O Si O Si O Si O Si O O O O O Si O O Si O Si O O O O O O Si O O O O O O O Si O Si Si Si Si O Si O O O O O Si O O O O Hf O Hf Hf O O O O O O O O O Hf Hf O O O Hf O Hf O O O O Hf O Hf O O O Hf O Hf Hf O O O O Hf Hf Hf O Hf Hf O Hf O O O Hf Hf Hf O O O Hf O Hf O O O O O O O O Hf O O O O O Zr O Pm O O O O Pm Zr", "tags": "10100111100101111100001100001000111111010101001000010001111010110101010022122122122221112121112222212211211121221221111211112212122111212111122211111111111", "positions_angstrom": [[3.273, 5.411, 9.962], [8.64, 5.703, 7.618], [2.307, 9.845, 9.279], [5.654, 4.928, 6.808], [6.681, 10.021, 8.918], [5.982, 0.941, 9.19], [0.698, 4.239, 12.125], [3.653, 6.73, 10.869], [1.832, 4.943, 9.331], [6.353, 4.644, 8.254], [8.553, 8.902, 7.5], [0.605, 2.632, 12.318], [1.719, 0.686, 8.599], [8.283, 0.896, 12.026], [7.696, 6.269, 11.982], [9.389, 10.292, 11.431], [4.696, 0.653, 10.153], [0.416, 0.189, 11.772], [2.967, 1.622, 6.03], [2.766, 3.223, 5.719], [8.082, 9.222, 8.997], [2.188, 3.916, 8.088], [7.748, 7.958, 9.999], [1.332, 1.5, 11.437], [8.873, 7.211, 5.471], [7.969, 4.474, 8.465], [9.904, 9.843, 5.459], [2.728, 4.519, 6.672], [9.703, 4.821, 12.349], [0.227, 0.651, 6.0], [0.451, 7.987, 6.84], [4.494, 1.259, 5.536], [7.425, 3.537, 12.148], [9.15, 10.156, 9.816], [8.42, 4.59, 9.988], [2.896, 8.367, 9.426], [1.286, 1.65, 9.816], [6.749, 8.589, 12.601], [8.563, 2.838, 6.077], [2.901, 1.586, 11.841], [8.208, 5.837, 6.047], [6.919, 1.948, 10.072], [2.876, 1.287, 7.624], [5.616, 1.696, 12.366], [8.455, 3.114, 7.691], [5.592, 3.574, 5.943], [4.29, 6.434, 12.288], [9.53, 8.482, 6.286], [0.432, 0.506, 7.615], [6.58, 5.996, 6.0], [1.726, 0.815, 5.338], [2.214, 7.605, 10.738], [4.114, 5.325, 6.934], [0.811, 6.047, 8.626], [7.326, 1.817, 5.662], [7.843, 7.896, 11.625], [4.064, 10.011, 12.637], [4.322, 0.807, 11.739], [6.609, 9.032, 14.207], [1.43, 6.865, 7.374], [7.102, 1.993, 11.684], [1.761, 5.754, 6.223], [8.322, 4.783, 11.572], [0.991, 4.342, 10.537], [8.563, 4.352, 5.391], [5.256, 8.14, 14.618], [5.712, 1.647, 7.775], [4.409, 7.9, 9.924], [5.797, 2.002, 6.204], [9.169, 8.777, 12.012], [2.737, 7.598, 8.005], [9.898, 2.016, 5.696], [8.193, 2.967, 20.849], [9.667, 9.966, 22.234], [9.28, 10.047, 16.949], [9.669, 2.966, 22.234], [1.83, 8.216, 21.13], [6.785, 8.153, 18.949], [0.463, 4.714, 22.601], [2.943, 6.466, 20.846], [3.975, 6.348, 16.852], [5.664, 6.468, 20.652], [8.522, 1.217, 22.662], [3.271, 4.716, 22.66], [8.191, 6.469, 20.85], [4.283, 4.704, 18.854], [5.438, 2.933, 18.542], [2.785, 4.723, 17.491], [0.462, 8.217, 22.604], [6.712, 6.481, 16.916], [5.663, 9.966, 20.653], [5.379, 9.899, 18.525], [4.057, 9.885, 16.858], [0.127, 6.488, 18.501], [0.416, 2.965, 20.646], [5.711, 1.216, 22.609], [2.945, 2.966, 20.845], [8.522, 8.218, 22.662], [4.417, 2.965, 22.236], [4.257, 1.212, 18.641], [7.08, 1.218, 21.138], [3.27, 1.217, 22.659], [3.6, 1.322, 15.16], [4.096, 3.143, 16.88], [7.082, 4.717, 21.136], [1.526, 6.365, 16.997], [5.415, 6.457, 18.464], [0.169, 9.973, 18.518], [0.414, 9.965, 20.647], [6.82, 4.586, 18.79], [0.414, 6.467, 20.647], [8.523, 4.719, 22.661], [5.164, 2.597, 15.206], [7.078, 8.218, 21.139], [1.832, 4.715, 21.13], [1.56, 1.244, 18.975], [2.752, 8.185, 17.222], [2.769, 1.223, 17.252], [7.593, 4.412, 15.298], [4.414, 9.966, 22.237], [9.532, 8.237, 18.696], [9.248, 6.474, 16.919], [9.597, 4.73, 18.73], [8.15, 4.785, 17.169], [1.831, 1.217, 21.13], [9.667, 6.467, 22.233], [1.578, 10.045, 17.056], [5.711, 4.716, 22.606], [1.563, 4.728, 19.046], [4.414, 6.465, 22.236], [5.666, 2.966, 20.652], [8.088, 1.132, 17.439], [2.651, 8.366, 15.129], [7.801, 8.317, 15.026], [3.269, 8.216, 22.658], [1.544, 8.204, 18.926], [0.462, 1.217, 22.601], [6.803, 1.276, 19.039], [6.787, 9.974, 17.151], [9.102, 2.89, 17.077], [0.116, 2.947, 18.538], [2.942, 9.967, 20.846], [8.191, 9.967, 20.849], [5.71, 8.216, 22.611], [1.579, 2.997, 17.064], [6.078, 0.029, 14.525], [3.999, 9.807, 14.656], [4.256, 8.156, 18.663], [3.084, 6.224, 14.214], [4.763, 4.363, 14.519], [1.664, 4.984, 13.126], [6.458, 2.389, 16.76], [9.53, 1.186, 18.887], [6.537, 5.979, 14.364], [8.074, 8.26, 17.177]]}, "structure_after_r2SCAN": {"cell_angstrom": [10.5, 10.5, 28.0], "elements": "O O O Si O Si Si Si Si O O O Si O O Si O O Si O Si O O Si O Si O Si O Si O O O O O Si O O Si O Si O O O O O O Si O O O O O O O Si O Si Si Si Si O Si O O O O O Si O O O O Hf O Hf Hf O O O O O O O O O Hf Hf O O O Hf O Hf O O O O Hf O Hf O O O Hf O Hf Hf O O O O Hf Hf Hf O Hf Hf O Hf O O O Hf Hf Hf O O O Hf O Hf O O O O O O O O Hf O O O O O Zr O Pm O O O O Pm Zr", "tags": "10100111100101111100001100001000111111010101001000010001111010110101010022122122122221112121112222212211211121221221111211112212122111212111122211111111111", "positions_angstrom": [[3.289, 5.384, 9.897], [8.64, 5.703, 7.618], [2.318, 9.835, 9.272], [5.654, 4.928, 6.808], [6.681, 10.021, 8.918], [5.976, 0.935, 9.18], [0.685, 4.145, 12.116], [3.718, 6.683, 10.8], [1.828, 4.935, 9.326], [6.353, 4.644, 8.254], [8.553, 8.902, 7.5], [0.537, 2.542, 12.275], [1.719, 0.686, 8.599], [8.27, 0.825, 12.049], [7.69, 6.183, 11.945], [9.376, 10.213, 11.454], [4.666, 0.677, 10.108], [0.413, 0.089, 11.787], [2.967, 1.622, 6.03], [2.766, 3.223, 5.719], [8.082, 9.222, 8.997], [2.188, 3.916, 8.088], [7.78, 7.897, 9.926], [1.313, 1.412, 11.446], [8.873, 7.211, 5.471], [7.969, 4.474, 8.465], [9.904, 9.843, 5.459], [2.728, 4.519, 6.672], [9.704, 4.762, 12.339], [0.227, 0.651, 6.0], [0.451, 7.987, 6.84], [4.494, 1.259, 5.536], [7.409, 3.478, 12.12], [9.146, 10.131, 9.836], [8.453, 4.531, 9.974], [2.924, 8.36, 9.424], [1.277, 1.612, 9.834], [6.671, 8.514, 12.395], [8.563, 2.838, 6.077], [2.88, 1.506, 11.87], [8.208, 5.837, 6.047], [6.908, 1.91, 10.095], [2.876, 1.287, 7.624], [5.598, 1.584, 12.406], [8.455, 3.114, 7.691], [5.592, 3.574, 5.943], [4.389, 6.265, 12.168], [9.53, 8.482, 6.286], [0.432, 0.506, 7.615], [6.58, 5.996, 6.0], [1.726, 0.815, 5.338], [2.28, 7.573, 10.736], [4.114, 5.325, 6.934], [0.811, 6.047, 8.626], [7.326, 1.817, 5.662], [7.835, 7.805, 11.546], [4.04, 9.825, 12.42], [4.29, 0.718, 11.688], [6.517, 8.691, 14.032], [1.43, 6.865, 7.374], [7.094, 1.918, 11.699], [1.761, 5.754, 6.223], [8.337, 4.706, 11.55], [1.008, 4.322, 10.542], [8.563, 4.352, 5.391], [5.19, 7.754, 14.379], [5.712, 1.647, 7.775], [4.449, 7.874, 9.869], [5.797, 2.002, 6.204], [9.144, 8.686, 11.997], [2.737, 7.598, 8.005], [9.898, 2.016, 5.696], [8.094, 2.463, 20.54], [9.568, 9.462, 21.924], [9.198, 9.552, 16.65], [9.569, 2.462, 21.925], [1.73, 7.712, 20.821], [6.699, 7.632, 18.644], [0.364, 4.21, 22.292], [2.843, 5.962, 20.537], [3.907, 5.877, 16.522], [5.564, 5.964, 20.343], [8.422, 0.713, 22.353], [3.171, 4.212, 22.351], [8.092, 5.965, 20.541], [4.184, 4.237, 18.552], [5.359, 2.46, 18.232], [2.702, 4.239, 17.188], [0.363, 7.713, 22.295], [6.638, 5.982, 16.586], [5.563, 9.462, 20.344], [5.289, 9.425, 18.228], [3.97, 9.433, 16.581], [0.047, 5.999, 18.2], [0.317, 2.461, 20.337], [5.612, 0.712, 22.3], [2.846, 2.462, 20.536], [8.423, 7.714, 22.353], [4.317, 2.461, 21.927], [4.171, 0.744, 18.348], [6.981, 0.714, 20.828], [3.17, 0.713, 22.35], [3.5, 0.905, 14.891], [4.025, 2.682, 16.589], [6.982, 4.213, 20.827], [1.463, 5.9, 16.724], [5.332, 5.966, 18.149], [0.084, 9.489, 18.212], [0.314, 9.461, 20.338], [6.726, 4.104, 18.484], [0.315, 5.963, 20.338], [8.424, 4.215, 22.352], [5.104, 2.175, 14.9], [6.979, 7.714, 20.83], [1.733, 4.211, 20.821], [1.464, 0.748, 18.673], [2.664, 7.715, 16.939], [2.691, 0.754, 16.963], [7.684, 3.995, 14.976], [4.314, 9.462, 21.928], [9.446, 7.752, 18.423], [9.178, 6.0, 16.637], [9.517, 4.237, 18.431], [8.095, 4.288, 16.87], [1.731, 0.713, 20.821], [9.568, 5.963, 21.924], [1.497, 9.572, 16.754], [5.612, 4.212, 22.297], [1.472, 4.227, 18.736], [4.315, 5.961, 21.927], [5.567, 2.462, 20.343], [8.01, 0.647, 17.133], [2.59, 7.928, 14.852], [7.707, 7.873, 14.762], [3.17, 7.712, 22.349], [1.456, 7.728, 18.628], [0.363, 0.713, 22.292], [6.711, 0.795, 18.722], [6.709, 9.474, 16.882], [9.04, 2.39, 16.783], [0.034, 2.451, 18.233], [2.842, 9.463, 20.537], [8.092, 9.463, 20.54], [5.611, 7.712, 22.302], [1.503, 2.508, 16.776], [5.973, -0.328, 14.4], [3.888, 9.411, 14.406], [4.173, 7.667, 18.357], [3.261, 5.885, 14.063], [4.824, 4.02, 14.314], [1.675, 4.785, 13.152], [6.405, 1.96, 16.44], [9.432, 0.688, 18.589], [6.57, 5.601, 14.197], [8.008, 7.772, 16.917]]}, "notes_on_the_results": {"known_limit": "Where our DFT code holds a lanthanide's 4f shell in the core, it uses pslibrary's PAW files with an added f projector. That projector was set by agreement with VASP, so a repeat in VASP isn't wholly independent. "}, "run_times": ["melt and quench of 2 cells with the learned potential PET-MAD, 64 runs (155 atoms): 2,363 to 4,359 s each on 4 vCPUs (AMD EPYC, Intel Xeon).", "r²SCAN relaxation in our DFT code, 127 runs (155 atoms): 109 to 729 s each on 16 vCPUs (AMD EPYC, Intel Xeon).", "HSE06 single point in our DFT code, 4 runs (155 atoms): 402 to 594 s each on 16 vCPUs (AMD EPYC)."]}